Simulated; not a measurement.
{"formula": "LaCuW2O8", "space_group": "P-1", "property": "orbital make-up of the electronic states", "method": {"name": "r²SCAN, with Löwdin's projections of the states", "program": "our DFT code", "known_error": "In our tests on 61 crystals, our DFT code and VASP agreed within 0.05 eV on a centre and 1 point on a share nine times in ten, but another choice of orbitals often changes a share by 10 to 60% of itself, and typically moves a centre by 0.1 eV, or by 0.3 for an early metal's d and 0.7 for a metal's p."}, "notes": ["Our DFT code projects the states on free atoms' orbitals, made orthogonal by Löwdin's method, and our own script averages over energy, so counts and shares are approximate.", "A shell's centre is the mean energy of the middle 80% of its filled states, over all its element's atoms, and its marks are the means around their 10% and 90% points. Its count includes its share of the bonds, so a formally empty shell has one too.", "What a shell has below the lowest energy that is counted, as in the 2s bands of N, O and F, is left out, so its count can be short.", "Energies are from the valence-band top, and states are counted down to −12 eV. A shell may have gaps between its marks, so its centre is a mean and needn't be a level. Weight in a distant band can pull a mark far out, and the centre too.", "The shares of the highest filled and the lowest empty state are means over any states that are degenerate with them. Those within 0.3 eV can differ, since a flatter band nearby can outweigh that state.", "The rest of the states lies in shells that aren't named, such as most elements' outer s, or in no orbital, as between the atoms. Most metals' empty p shells aren't projected on, so their neighbours' counts and shares take in part of that weight.", "The d shell of La is wide enough to take in part of the neighbours' states, so its weight in the filled states can be too high.", "The f shell of La is empty in the free atom, so its count is mixed in from other states, and its weight in the filled states depends much on the projection.", "r²SCAN puts the empty f levels of La too low, so their share of the lowest empty states can be too high.", "These states are calculated without spin–orbit coupling, which would split W 5d.", "The remaining notes are on the crystal's structure and ground state.", "r²SCAN binds monovalent Cu in oxides too weakly against divalent Cu and the metal, by about 0.1 eV for each Cu atom in our test against measurement. So it makes Cu₂O unstable against CuO and Cu, though the real one is stable.", "r²SCAN puts Cu's and Ag's filled d levels too high, so such a compound's gap is typically 0.8 to 1.5 eV too narrow, and can close."], "structure": {"cell": {"a": 7.235, "b": 7.453, "c": 7.653, "alpha": 115.33, "beta": 115.44, "gamma": 90.98}, "sites": [["La", "2i", 0.1797, 0.2823, 0.4537], ["Cu", "2i", 0.2252, 0.6914, -0.0341], ["W", "2i", 0.2703, 0.2999, 0.0312], ["W", "2i", 0.3565, 0.9002, 0.7074], ["O", "2i", 0.052, 0.3092, 0.0883], ["O", "2i", 0.1495, 0.9962, 0.8041], ["O", "2i", 0.1802, 0.6476, 0.5567], ["O", "2i", 0.1987, 0.371, 0.8189], ["O", "2i", 0.2942, 0.9856, 0.5136], ["O", "2i", 0.3883, 0.1683, 0.2531], ["O", "2i", 0.4611, 0.5292, 0.2636], ["O", "2i", 0.4814, 0.8261, 0.0116]], "relaxed_in": "r²SCAN", "starting_structure": "a measured one from the Crystallography Open Database"}, "values": {"filled_shells": {"La 5d": {"electrons_per_atom": 1.0, "centre_eV": -5.3, "lower_mark_eV": -7.3, "upper_mark_eV": -3.2}, "La 4f": {"electrons_per_atom": 0.2, "centre_eV": -4.22, "lower_mark_eV": -6.3, "upper_mark_eV": -2.4}, "Cu 3d": {"electrons_per_atom": 9.7, "centre_eV": -0.85, "lower_mark_eV": -2.8, "upper_mark_eV": -0.2}, "W 5d": {"electrons_per_atom": 3.1, "centre_eV": -6.29, "lower_mark_eV": -7.6, "upper_mark_eV": -4.1}, "O 2p": {"electrons_per_atom": 4.8, "centre_eV": -4.71, "lower_mark_eV": -7.2, "upper_mark_eV": -3.0}}, "shares_within_0.3_eV_of_the_valence_band_top_percent": {"Cu 3d": 74, "O 2p": 14, "W 5d": 5, "the rest": 7}, "shares_within_0.3_eV_of_the_conduction_band_bottom_percent": {"W 5d": 62, "O 2p": 24, "La 5d": 4, "La 4f": 4, "Cu 3d": 2, "the rest": 4}, "shares_of_the_highest_filled_state_percent": {"Cu 3d": 73, "O 2p": 17, "W 5d": 3, "La 5d": 1, "the rest": 6}, "shares_of_the_lowest_empty_state_percent": {"W 5d": 62, "O 2p": 22, "La 4f": 5, "La 5d": 4, "Cu 3d": 1, "the rest": 5}}, "ground_state": {"method": "r²SCAN", "program": "our DFT code", "energy_above_hull_meV_per_atom": 13, "magnetic_order": "none"}, "run_times": {"this_property": ["Our DFT code, r²SCAN single point with density of states (24 atoms, 4×4×4 k-mesh, 9×9×9 k-mesh for the density of states): 88 s on 16 vCPUs (AMD EPYC)."]}}